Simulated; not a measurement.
{"film": "Rh", "face": "Rh(211)", "precursor": "Rh(C2H4)2(acac)", "co_reactants": ["NH3"], "abbreviations": {"Hacac": "acetylacetone (enol), C5H8O2", "acac": "acetylacetonate, C5H7O2"}, "about": "A calculated cycle of thermal atomic layer deposition (ALD), in growth on one face of the film itself, so it says nothing of nucleation on another material. Its values are calculated, and use a measurement only where they say so. The precursor and the process may never have been tried, and volatility wasn't calculated. * marks an adsorbed species, (g) a gas and (s) a solid. Formulas show which atoms are joined, and no multiple bonds.", "caveat": "In rev-vdW-DF2's tests of this slab with Cl, CO and an adatom, a finer k-mesh than the energies' moved an energy of adsorption by up to 0.02 eV (1.3%), a wider cell (where the site was the same) by 0.006 eV (0.4%), and more held layers by 0.03 eV (1.7%), where the percentages are of those energies' mean size. The clean slab has no moment in rev-vdW-DF2, but r²SCAN+rVV10 has a magnetic state that is 2 meV an atom lower, which isn't used.", "series": ["Thermal ALD on Rh(211) with NH3, in which the metal's precursor changes", "Thermal ALD on Rh(211) from Rh(C2H4)2(acac), in which the co-reactant changes", "Thermal ALD from Rh(C2H4)2(acac) and NH3, in which the film or its face changes"], "conditions": "Rh(C2H4)2(acac) at 10 Pa for 2 s, then NH3 at 100 Pa for 10 s, each followed by 5 s in vacuum.", "method": {"slab": "The slab was cut from the crystal at rev-vdW-DF2's lattice (a = 3.811 Å), and is 8.4 Å thick, with its lowest 50% of atoms held. It has (111) terraces three atoms wide, between (100) steps.", "dft": "Plane-wave PAW DFT in our DFT code. Each adsorbed fragment and each step was calculated alone on a slab about 11 to 14 Å wide. Learned potentials proposed poses and paths, and rev-vdW-DF2 gave the structures and the adsorbates' harmonic vibrations. r²SCAN+rVV10, optB88-vdW and RPBE are single points on those. optB88-vdW is close kin to rev-vdW-DF2, so their agreement shows little. RPBE has no dispersion, and can leave a molecule unbound on those structures, which acts as a false barrier to its landing, so its kinetics means little for bulky precursors.", "network": "The steps were listed by rule: the loss of each ligand, the scissions of small fragments, chosen transfers of H and of ligands, and the ways to volatile products. A step outside that list may be faster. A metal complex or silane that any of our cycles doses is taken only in the pose in which it lands, even where a step makes it on the face. Some have a form that is lower by 0.2 to about 2 eV, so such a step can be far too slow. A larger ligand breaks down only by the one or two routes that a rough search with the learned potential PET-MAD found easiest, and takes H in one order. That choice matters: for one Ru precursor, adding other cycles' carbon fragments cut the growth 7 to 600 times, and the precursor's own deposition thousands of times.", "rates": "Harmonic transition-state theory, on the adsorbates' own modes less a saddle's lowest, with those under 50 cm⁻¹ raised to that, and ideal gases with their full entropy. There's no tunnelling, and equivalent paths count once. Diffusion and a molecule's landing in its adsorbed state are assumed to have no barrier. An atom joins or leaves a solid, with no barrier, as a bare adatom. On a flat face a lone one usually lies well above the solid, so the last ligand may leave more easily at a real step or island. A metal atom can also do so with one of the face's O, as at a kink, and in a further run with one halogen. Either can give etching, which may or may not be real. Where DFT's layers of a compound film's own elements, or of Al or Zn, gather into islands, atoms also pass straight between those and the solids, which can speed etching as well as growth, though a step's values are a lone adatom's. Other atoms first have to leave theirs.", "simulation": "Our own mean-field rate equations, with 15 sites a nm² and nothing fitted to measurements, ran from the clean face for up to 100 cycles. Residues can go on building up for thousands, so even a growth that isn't marked as still changing may later fall, or stop. By-products never return, one with a metal, Si or B but no C or H leaves no faster than its vapour pressure in that functional allows (where it isn't also a reactant, and the calculated solids and 100 Pa of O2 can make it up; RPBE's is often many powers of ten above the others', and can give false etching), and the face keeps its structure. In a cycle, residues stay on top and block the face, and a solid that their chemical potentials favour is only noted. The precursor was also run by itself, on the steps that all its cycles on this face share, and once more with its metal's carbides, nitrides, oxides and phosphides free to grow and one atomic layer of the film within reach. Any carbon of its own can also become graphite, with no barrier, in a third such run, and in no other. In those three its own O, and its N except on a nitride, are crowded as its other fragments are. No other solid has a surface of its own, so the model can miss the growth of an oxide that ends a real window. The cycles ended sooner only where they repeated exactly, or were very slow to integrate. Any others are marked as still changing if their deposit varied by over 5% plus 0.005 atoms a nm² in the last 30, unless they swing. A swing's mean can depend on the time steps. Bare foreign adatoms that are under 1e-20 a site name no solid, unless the face also holds islands of them, or bare carbon chains.", "crowding": "A fragment's binding weakens as in DFT's layers of it, or of one with the same two or more atoms other than H, and steeply beyond the densest, which a small cell can make too sharp for a large ligand. Any other, and NH3, is raised by the layer's spreading pressure times its van der Waals footprint, and if it's volatile by at most its binding. Any attraction in DFT's layers is left out, unless single atoms gather into islands. A gas with a calculated vapour pressure counts as volatile above 1e-4 Pa, a sharp switch that can itself start or stop the growth. Only this cycle's own layers lend their curves, so another cycle on this face may crowd the same fragment differently. A molecule that may lie on top of the layer takes almost no room, so one that evaporates slowly can pile up past a layer. A metal complex's saddle is raised as its reactants are, and any other by the mean of its two sides. There are no hydrogen bonds between unlike species, so NH3 and H2O are hindered too much. In 5678 of our rev-vdW-DF2 calculations of a fragment or a saddle in a layer of another, made after this rule was chosen, the mean rise was 0.52 eV, and 0.80 eV by this rule, whose mean error was 0.50 eV (77% of the rises' mean size). 40% of those layers were of O, CO, Cl or F, and 75% on pure metals. A full layer can jam, since a step's products need their whole size in it, which can give a false lack of growth. Growth can be very sensitive to those sizes: making one residue 7% smaller cut one cycle's a hundredfold, and giving fragments that differ only in H their own sizes, in place of one, moved some onsets by over 200 K, in several functionals alike. The model also assumes that H crowds only H, that bare metal atoms crowd only each other, that a co-reactant's own O, N, halogen, Si, B, Al or Zn species crowd only each other (but for O beside a halide or oxide precursor), and that all the rest crowd each other. In DFT's layers those groups do crowd each other. The assumption stands in for a real layer's defects and for reactions on top of it, so the groups' amounts can add up to more than a real face holds. One further run has a single group. Where a layer was calculated in two cells, and its lone fragment binds more strongly in the wider one than in the narrower, that gain is left out, as is any smaller repulsion."}, "checks_against_measurements": ["This model missed our pass mark against published processes (70% of each outcome right, and temperatures within 50 K, better than guessing their median and 75% in order). So did an earlier version, whose cases guided its changes. It ran at its own doses, on flat faces, and is fitted to no case, but wasn't built blind to any. Growth counted, self-limited or not, at any temperature that the paper tried, unless one foreign solid stayed favoured. The figures are rev-vdW-DF2's. Its new cases are too few for a pass. Of 6 processes that grew the metal, it grew it in 3, but all of those are just old cases with one more dose. In 6 that grew an oxide or a nitride, it grew no metal, but nothing else either. For 7 precursors, its temperatures of decomposition were a mean 219 K from the published ones (42% of the absolute temperature; +162 K with its sign), or 120 K (23%; +40 K) if their carbon can become graphite, against 85 K for guessing their median. Many of the published ones are only upper bounds, and one is disputed. On the old cases, which are no test of the changes, it grew the metal in 19 of the 24 that did (RPBE in 4, and rev-vdW-DF2 in 2 if every adsorbate crowds every other), and wrongly in 3 of the 11 that didn't. It was off by 78 K (16%; +58 K) in 18 lowest reported temperatures of growth, against 47 K for guessing, and by 267 K (50%; +255 K) in 8 of decomposition, or 126 K (24%; +37 K) with graphite, against 86 K. Temperatures outside 50 to 650 °C count as those ends, and without graphite 9 of the 15 precursors didn't decompose below 650 °C. Most of the processes that grew the metal burn the ligands of Ru, Rh or Ir, and none confirms the model's growth from a chloride, or of a silicide or an aluminide.", "Against the tabulated enthalpies of 26 whole reactions of 12 precursors (halides, carbonyls and RuO₄), for each molecule of precursor, the mean absolute error was 1.57 eV (47% of the mean size) in rev-vdW-DF2, 1.59 (47%) in r²SCAN+rVV10, 1.94 (57%) in optB88-vdW and 1.76 (52%) in RPBE. Every one was too far uphill in every method, so the methods' spread doesn't show this error. VASP repeated three of them in all but RPBE, and was a further 0.05 to 0.36 eV uphill (2% to 13% of the error). In rev-vdW-DF2, 93 differences between them of over 0.3 eV (5.1 on average) were 15% off, and 95% had the right sign. So rev-vdW-DF2 missed our pass mark (0.5 eV and 15%). For 3 that burn two precursors' ligands, the mean absolute error was 5.53 eV (8.9% of the mean size) in rev-vdW-DF2, 4.46 (7.1%) in r²SCAN+rVV10, 5.67 (9.1%) in optB88-vdW and 4.88 (7.8%) in RPBE. So rev-vdW-DF2 missed our pass mark (the same).", "Against 15 barriers of small molecules on Ru, Rh, Ir and NiAl, derived from measurements (three are those of functionals that match molecular beams, one of them RPBE), the mean absolute error was 0.41 eV (46% of the mean size) in rev-vdW-DF2, 0.50 (55%) in r²SCAN+rVV10, 0.35 (39%) in optB88-vdW and 0.16 (18%) in RPBE. On average rev-vdW-DF2 put the 7 from the gas 0.56 eV (77%) too low, the 5 splittings on the surface 0.29 eV (31%) too low and the 3 recombinations 0.28 eV (22%) too high. In rev-vdW-DF2, 29 differences between them of over 0.2 eV (0.87 on average) were 58% off, and 86% had the right sign. So rev-vdW-DF2 missed our pass mark (0.2 eV and 25%, with differences under 50% off and 85% right in sign). RPBE met it. Trends between faces are barely tested. No measured case had a halogen, a precursor or a large ligand, or was on Mo or a silicide.", "Against 9 binding energies of H, O and small molecules on Ru, Rh and Ir, derived from measurements, the mean absolute error was 0.33 eV (29% of the mean size) in rev-vdW-DF2, 0.49 (43%) in r²SCAN+rVV10, 0.33 (29%) in optB88-vdW and 0.29 (25%) in RPBE. In rev-vdW-DF2, all of them were too strong. RPBE's error is mostly that of NH₃ and two alkanes, which it binds too weakly or not at all. In rev-vdW-DF2, 7 differences between them of over 0.2 eV (0.61 on average) were 25% off, and 100% had the right sign. So rev-vdW-DF2 missed our pass mark (0.2 eV and 25%, with differences under 50% off and 85% right in sign). Trends between faces are barely tested. No measured case had a halogen, a precursor or a large ligand, or was on Mo or a compound."], "this_network": {"fragments": 70, "steps": {"with a saddle": 107, "with no saddle on their lowest proposed path": 1, "with an estimated top": 1}, "layers": 18}, "how_steps_are_given": "Each functional's list is the reaction energy and the barrier (electronic, in eV), and log10 of the rate constant per second at 200, 300 and 400 °C. All are for the bare face, and count from reactants that lie apart, so crowding changes them. A rate is the constant times each reactant's coverage, and a landing's is for one site at its dose's pressure. The bonds and the prefactor are rev-vdW-DF2's, and the prefactor goes with the electronic barrier at 300 °C. The lists of fastest steps rank only scissions, chosen transfers and desorption, and not additions or most other reverse steps, which may be faster.", "cycle": {"simulation": "rev-vdW-DF2's at 375 °C", "outcome": "self-limited growth", "its last cycle's balance for each Rh atom, to two figures, without traces but with side reactions, which an endless supply of gas can make huge": "Rh(C2H4)2(acac)(g) + 88000 NH3(g) → Rh(s) + 1.3 C2H4(g) + 4.4 HCN(g) + 2 CO(g) + 130000 H2(g) + 44000 N2(g)", "route": "One closed route along that cycle's net flows, for one unit of Rh. Others run beside it, so its net reaction needn't be the balance.", "net": {"reaction": "Rh(C2H4)2(acac)(g) + 3 NH3(g) → Rh(s) + 2 C2H4(g) + 3 HCN(g) + 2 CO(g) + 13/2 H2(g)", "electronic energy, and free energy at 200, 300 and 400 °C with each gas at 1 bar, in eV": {"rev-vdW-DF2": [9.76, 1.7, 0.37, -0.96], "r²SCAN+rVV10": [10.99, 2.93, 1.6, 0.27], "optB88-vdW": [9.35, 1.29, -0.04, -1.37], "RPBE": [8.62, 0.56, -0.76, -2.09]}, "agreement": "The functionals disagree on the sign at 300 °C, where they differ by up to 2.36 eV, or 341% of its mean size.", "by_other_methods": {"about": "Enthalpy at 298 K, partly from measurement. The gases and the solid's free atoms are in each method, in Gaussians, with rev-vdW-DF2's vibrations. The atoms condense by their elements' measured enthalpies of sublimation (CRC Handbook, 2000), and a compound forms from its elements in rev-vdW-DF2. It has no spin–orbit coupling, whose lowering of a heavy atom would put deposition further downhill. No rate or simulation uses it. Against the tabulated enthalpies of 12 reductions of gaseous halides and oxides by H₂, the mean absolute error was 0.46 eV (20% of the mean size) in ωB97M-V, 0.55 (23%) in ωB97M(2) and 0.35 (15%) in CCSD(T). So ωB97M-V missed our pass mark (0.5 eV and 15%). On the 26 reactions by which the slabs' methods were checked, the mean absolute error was 0.72 eV (21% of the mean size) in ωB97M-V, 0.85 (25%) in ωB97M(2) and 0.32 (9.4%) in CCSD(T). On the 3 that burn ligands, the mean absolute error was 1.68 eV (2.7% of the mean size) in ωB97M-V, 1.68 (2.7%) in ωB97M(2) and 0.32 (2.1%) in CCSD(T) (on the 1 that gave a value). No scored case had Rh or Ir.", "enthalpy_at_25_°C_eV": {"CCSD(T)": 6.87, "ωB97M-V": 7.15, "ωB97M(2)": 7.33}}}, "doses": [{"dose": "Rh(C2H4)2(acac)", "sum": "Rh(C2H4)2(acac)(g) → Rh(s) + 2 C2H4(g) + 2 CO(g) + 7/2 H2(g) + 3 C*", "steps": [{"step": "Rh(C2H4)2(acac)(g) → Rh(C2H4)2(acac)*", "rev-vdW-DF2": [-2.76, 0.0, 3.7, 3.7, 3.6], "r²SCAN+rVV10": [-3.37, 0.0, 3.7, 3.7, 3.6], "optB88-vdW": [-2.76, 0.0, 3.7, 3.7, 3.6], "RPBE": [-0.04, 0.0, -2.3, -2.4, -2.4]}, {"step": "Rh(C2H4)2(acac)* → Rh(C2H4)(acac)* + C2H4*", "note": "Its top is the highest of several saddles.", "rev-vdW-DF2": [-1.49, 10.5, 11.1, 11.5], "r²SCAN+rVV10": [-1.57, 0.37, 10.2, 10.8, 11.3], "optB88-vdW": [-1.4, 0.3, 10.8, 11.4, 11.7], "RPBE": [-1.4, 0.38, 10.0, 10.7, 11.1], "bonds_at_the_saddle": "Rh–C 3.06 Å", "log10_prefactor": 14.0}, {"step": "Rh(C2H4)(acac)* → Rh(C2H4)* + acac*", "rev-vdW-DF2": [-0.33, 0.31, 10.0, 10.5, 10.9], "r²SCAN+rVV10": [-0.29, 0.33, 9.8, 10.4, 10.8], "optB88-vdW": [0.32, 9.9, 10.5, 10.9], "RPBE": [-0.77, 0.16, 11.5, 11.8, 12.1], "bonds_at_the_saddle": "Rh–O 2.97 Å", "log10_prefactor": 13.3}, {"step": "acac* → CH3C(O)CHC(CH2)O* + H*", "rev-vdW-DF2": [-0.22, 0.56, 7.7, 8.5, 9.0], "r²SCAN+rVV10": [-0.31, 0.52, 8.1, 8.8, 9.3], "optB88-vdW": [-0.15, 0.68, 6.4, 7.4, 8.2], "RPBE": [0.04, 0.82, 4.9, 6.2, 7.1], "bonds_at_the_saddle": "C–H 1.45 Å", "log10_prefactor": 13.4}, {"step": "CH3C(O)CHC(CH2)O* → CH2C(O)CHC(CH2)O* + H*", "rev-vdW-DF2": [-0.23, 0.53, 8.3, 9.0, 9.6], "r²SCAN+rVV10": [-0.37, 0.48, 8.8, 9.4, 9.9], "optB88-vdW": [-0.19, 0.59, 7.7, 8.5, 9.2], "RPBE": [0.18, 0.84, 5.0, 6.4, 7.3], "bonds_at_the_saddle": "C–H 1.42 Å", "log10_prefactor": 13.7}, {"step": "CH2C(O)CHC(CH2)O* → CH2C(O)CHC(CH)O* + H*", "rev-vdW-DF2": [-0.08, 0.58, 8.1, 9.0, 9.6], "r²SCAN+rVV10": [-0.18, 0.55, 8.4, 9.3, 9.8], "optB88-vdW": [0.03, 0.69, 6.9, 8.0, 8.8], "RPBE": [0.11, 0.78, 6.0, 7.3, 8.1], "bonds_at_the_saddle": "C–H 1.61 Å", "log10_prefactor": 14.1}, {"step": "CH2C(O)CHC(CH)O* → CH2C(O)CHC(C)O* + H*", "rev-vdW-DF2": [-0.25, 0.59, 8.3, 9.2, 9.8], "r²SCAN+rVV10": [-0.29, 0.62, 8.0, 9.0, 9.6], "optB88-vdW": [-0.18, 0.69, 7.2, 8.3, 9.1], "RPBE": [-0.32, 0.57, 8.6, 9.4, 10.0], "bonds_at_the_saddle": "C–H 1.46 Å", "log10_prefactor": 14.4}, {"step": "CH2C(O)CHC(C)O* → CHC(O)CHC(C)O* + H*", "rev-vdW-DF2": [0.17, 0.86, 5.3, 6.6, 7.6], "r²SCAN+rVV10": [0.09, 0.85, 5.4, 6.7, 7.7], "optB88-vdW": [0.29, 0.99, 4.0, 5.6, 6.7], "RPBE": [0.39, 1.09, 2.9, 4.7, 6.0], "bonds_at_the_saddle": "C–H 1.61 Å", "log10_prefactor": 14.2}, {"step": "CHC(O)CHC(C)O* → CC(O)CHC(C)O* + H*", "rev-vdW-DF2": [-0.59, 0.54, 9.0, 9.8, 10.4], "r²SCAN+rVV10": [-0.66, 0.52, 9.1, 9.9, 10.4], "optB88-vdW": [-0.49, 0.62, 8.1, 9.0, 9.7], "RPBE": [-0.63, 0.51, 9.3, 10.0, 10.6], "bonds_at_the_saddle": "C–H 1.53 Å", "log10_prefactor": 14.5}, {"step": "CC(O)CHC(C)O* → CHC(C)O* + CCO*", "rev-vdW-DF2": [0.15, 1.38, 0.2, 2.7, 4.5], "r²SCAN+rVV10": [0.2, 1.6, -2.2, 0.8, 2.8], "optB88-vdW": [0.11, 1.29, 1.1, 3.5, 5.1], "RPBE": [-0.28, 1.0, 4.3, 6.1, 7.3], "bonds_at_the_saddle": "C–C 1.95 Å", "log10_prefactor": 14.8}, {"step": "CHC(C)O* → CCO* + CH*", "rev-vdW-DF2": [-0.44, 0.91, 4.3, 5.9, 7.1], "r²SCAN+rVV10": [-0.55, 0.96, 3.8, 5.5, 6.7], "optB88-vdW": [-0.31, 1.03, 3.0, 4.9, 6.2], "RPBE": [-0.28, 1.11, 2.2, 4.2, 5.6], "bonds_at_the_saddle": "C–C 1.88 Å", "log10_prefactor": 13.9}, {"step": "Rh(C2H4)* → Rh* + C2H4*", "rev-vdW-DF2": [-0.04, 0.5, 7.5, 8.4, 9.0], "r²SCAN+rVV10": [-0.1, 0.49, 7.6, 8.5, 9.0], "optB88-vdW": [-0.01, 0.52, 7.3, 8.2, 8.8], "RPBE": [0.11, 0.75, 4.9, 6.2, 7.1], "bonds_at_the_saddle": "Rh–C 3.67 Å", "log10_prefactor": 12.8}, {"step": "C2H4* → C2H4(g)", "times": "2", "rev-vdW-DF2": [1.63, 1.63, -0.6, 2.3, 4.4], "r²SCAN+rVV10": [1.88, 1.88, -3.2, 0.2, 2.5], "optB88-vdW": [1.56, 1.56, 0.1, 2.9, 4.8], "RPBE": [0.93, 0.93, 6.9, 8.5, 9.6], "log10_prefactor": 16.6}, {"step": "CCO* → CO* + C*", "times": "2", "rev-vdW-DF2": [-0.96, 0.45, 8.7, 9.5, 10.1], "r²SCAN+rVV10": [-1.08, 0.47, 8.5, 9.4, 10.0], "optB88-vdW": [-0.93, 0.45, 8.7, 9.5, 10.1], "RPBE": [-1.0, 0.44, 8.8, 9.6, 10.2], "bonds_at_the_saddle": "C–C 1.90 Å", "log10_prefactor": 13.5}, {"step": "CO* → CO(g)", "times": "2", "rev-vdW-DF2": [2.17, 2.17, -6.7, -2.8, -0.1], "r²SCAN+rVV10": [2.37, 2.37, -8.8, -4.5, -1.6], "optB88-vdW": [2.11, 2.11, -6.1, -2.3, 0.3], "RPBE": [1.76, 1.76, -2.3, 0.9, 3.0], "log10_prefactor": 16.3}, {"step": "CH* → C* + H*", "rev-vdW-DF2": [-0.16, 0.72, 6.8, 7.9, 8.7], "r²SCAN+rVV10": [-0.24, 0.72, 6.8, 7.9, 8.7], "optB88-vdW": [-0.09, 0.81, 5.8, 7.1, 8.0], "RPBE": [-0.11, 0.77, 6.2, 7.5, 8.3], "bonds_at_the_saddle": "C–H 1.37 Å", "log10_prefactor": 14.2}, {"step": "2 H* → H2*, with no saddle by assumption", "times": "7/2", "note": "Many starts of H2* fell apart as they relaxed on the learned potential PET-MAD, so the simulation lets it split and rejoin with no saddle, beside any path that has one. DFT didn't test that.", "reaction_energy_eV": {"rev-vdW-DF2": 0.54, "r²SCAN+rVV10": 0.6, "optB88-vdW": 0.52, "RPBE": 0.48}}, {"step": "H2* → H2(g)", "times": "7/2", "rev-vdW-DF2": [0.59, 0.59, 8.3, 9.3, 10.0], "r²SCAN+rVV10": [0.75, 0.75, 6.5, 7.8, 8.7], "optB88-vdW": [0.52, 0.52, 9.0, 9.8, 10.4], "RPBE": [0.38, 0.38, 10.5, 11.1, 11.5], "log10_prefactor": 14.4}, {"step": "Rh* → Rh(s)", "reaction_energy_eV": {"rev-vdW-DF2": -0.4, "r²SCAN+rVV10": -0.39, "optB88-vdW": -0.38}}]}, {"dose": "NH3", "sum": "3 NH3(g) + 3 C* → 3 HCN(g) + 3 H2(g)", "steps": [{"step": "NH3(g) → NH3*", "times": "3", "rev-vdW-DF2": [-1.21, 0.0, 5.3, 5.2, 5.2], "r²SCAN+rVV10": [-1.32, 0.0, 5.3, 5.2, 5.2], "optB88-vdW": [-1.2, 0.0, 5.3, 5.2, 5.2], "RPBE": [-0.71, 0.0, 5.3, 5.2, 5.2]}, {"step": "NH3* → NH2* + H*", "times": "3", "rev-vdW-DF2": [-0.35, 0.86, 4.2, 5.6, 6.5], "r²SCAN+rVV10": [-0.43, 0.86, 4.3, 5.6, 6.5], "optB88-vdW": [-0.32, 0.91, 3.7, 5.1, 6.1], "RPBE": [-0.24, 0.97, 3.1, 4.6, 5.7], "bonds_at_the_saddle": "N–H 1.43 Å", "log10_prefactor": 13.1}, {"step": "NH2* → NH* + H*", "times": "3", "rev-vdW-DF2": [0.19, 1.26, 2.0, 4.0, 5.4], "r²SCAN+rVV10": [0.14, 1.29, 1.7, 3.7, 5.2], "optB88-vdW": [0.25, 1.35, 1.1, 3.2, 4.7], "RPBE": [1.44, 0.1, 2.4, 4.0], "bonds_at_the_saddle": "N–H 1.55 Å", "log10_prefactor": 15.1}, {"step": "NH* → H* + N*", "times": "3", "rev-vdW-DF2": [-0.13, 1.06, 3.4, 5.1, 6.4], "r²SCAN+rVV10": [-0.22, 1.08, 3.2, 5.0, 6.2], "optB88-vdW": [-0.1, 1.11, 2.9, 4.7, 6.0], "RPBE": [-0.1, 1.09, 3.1, 4.9, 6.2], "bonds_at_the_saddle": "N–H 1.46 Å", "log10_prefactor": 14.5}, {"step": "C* + N* → CN*", "times": "3", "rev-vdW-DF2": [0.06, 1.67, -4.6, -1.5, 0.7], "r²SCAN+rVV10": [0.15, 1.82, -6.3, -2.9, -0.5], "optB88-vdW": [-0.04, 1.57, -3.6, -0.7, 1.4], "RPBE": [0.02, 1.58, -3.7, -0.8, 1.3], "bonds_at_the_saddle": "C–N 2.11 Å", "log10_prefactor": 13.1}, {"step": "CN* + H* → HCN*", "times": "3", "rev-vdW-DF2": [0.35, 0.72, 5.3, 6.7, 7.6], "r²SCAN+rVV10": [0.43, 0.78, 4.8, 6.2, 7.3], "optB88-vdW": [0.33, 0.75, 5.1, 6.5, 7.5], "RPBE": [0.38, 0.72, 5.3, 6.7, 7.6], "bonds_at_the_saddle": "C–H 1.49 Å", "log10_prefactor": 13.1}, {"step": "HCN* → HCN(g)", "times": "3", "rev-vdW-DF2": [2.24, 2.24, -6.2, -2.2, 0.7], "r²SCAN+rVV10": [2.55, 2.55, -9.5, -4.9, -1.6], "optB88-vdW": [2.06, 2.06, -4.3, -0.6, 2.0], "RPBE": [1.31, 1.31, 3.6, 6.0, 7.6], "log10_prefactor": 17.5}, {"step": "2 H* → H2*", "times": "3", "rev-vdW-DF2": [0.54, 0.55, 7.6, 8.7, 9.6], "r²SCAN+rVV10": [0.6, 0.6, 6.9, 8.2, 9.1], "optB88-vdW": [0.52, 0.55, 7.7, 8.9, 9.6], "RPBE": [0.48, 0.5, 8.2, 9.3, 10.0], "bonds_at_the_saddle": "H–H 1.06 Å", "log10_prefactor": 13.5}, {"step": "H2* → H2(g)", "times": "3", "values": "as above"}]}]}, "competing_reactions": {"fastest_steps_of_each_reactant_and_ligand": {"Rh(C2H4)2(acac)*": [{"step": "Rh(C2H4)2(acac)* → Rh(C2H4)(acac)* + C2H4*", "values": "as above"}, {"step": "Rh(C2H4)2(acac)* → Rh(C2H4)2* + acac*", "rev-vdW-DF2": [-1.41, 0.44, 9.8, 10.7, 11.2], "r²SCAN+rVV10": [-1.46, 0.53, 8.9, 9.9, 10.6], "optB88-vdW": [-1.34, 0.37, 10.5, 11.3, 11.8], "RPBE": [-1.57, 0.17, 12.6, 13.0, 13.1], "bonds_at_the_saddle": "Rh–O 2.71 Å", "log10_prefactor": 14.5}, {"step": "Rh(C2H4)2(acac)* → Rh(CH3C(O)CHC(CH2)O)(C2H4)2* + H*", "rev-vdW-DF2": [-1.35, 9.8, 10.3, 10.6], "r²SCAN+rVV10": [-1.52, 0.31, 10.2, 10.6, 10.8], "optB88-vdW": [-1.19, 0.42, 9.0, 9.6, 10.0], "RPBE": [-0.92, 0.48, 8.4, 9.1, 9.6], "bonds_at_the_saddle": "C–H 1.45 Å", "log10_prefactor": 13.3}, {"step": "Rh(C2H4)2(acac)* → Rh(C2H4)2(acac)(g)", "rev-vdW-DF2": [2.76, 2.76, -10.0, -4.9, -1.3], "r²SCAN+rVV10": [3.37, 3.37, -16.5, -10.2, -5.9], "optB88-vdW": [2.76, 2.76, -10.0, -4.9, -1.3], "RPBE": [0.04, 0.04, 13.0, 13.1, 13.1], "log10_prefactor": 19.4}], "NH3*": [{"step": "NH3* + NH* → 2 NH2*", "rev-vdW-DF2": [-0.54, 0.74, 5.1, 6.3, 7.0], "r²SCAN+rVV10": [-0.57, 0.77, 4.8, 6.0, 6.8], "optB88-vdW": [-0.56, 0.71, 5.4, 6.5, 7.2], "RPBE": [-0.59, 0.77, 4.7, 5.9, 6.8], "bonds_at_the_saddle": "N–H 1.25 Å, H–N 1.36 Å", "log10_prefactor": 12.7}, {"step": "NH3* + O* → NH2* + OH*", "rev-vdW-DF2": [-0.46, 0.75, 4.7, 6.0, 6.9], "r²SCAN+rVV10": [-0.56, 0.7, 5.2, 6.4, 7.2], "optB88-vdW": [-0.45, 0.73, 4.9, 6.1, 7.0], "RPBE": [-0.38, 0.86, 3.6, 5.0, 6.1], "bonds_at_the_saddle": "N–H 2.42 Å, H–O 0.99 Å", "log10_prefactor": 12.6}, {"step": "NH3* → NH2* + H*", "values": "as above"}, {"step": "NH3* → NH3(g)", "rev-vdW-DF2": [1.21, 1.21, 2.9, 4.9, 6.3], "r²SCAN+rVV10": [1.32, 1.32, 1.7, 3.9, 5.5], "optB88-vdW": [1.2, 1.2, 3.0, 5.0, 6.4], "RPBE": [0.71, 0.71, 8.3, 9.3, 10.1], "log10_prefactor": 15.6}], "C2H4*": [{"step": "C2H4* → CH2CH* + H*", "rev-vdW-DF2": [0.0, 0.44, 9.3, 9.9, 10.3], "r²SCAN+rVV10": [-0.04, 0.44, 9.2, 9.8, 10.3], "optB88-vdW": [0.01, 0.47, 8.9, 9.6, 10.1], "RPBE": [0.04, 0.48, 8.8, 9.5, 10.0], "bonds_at_the_saddle": "C–H 1.66 Å", "log10_prefactor": 13.7}, {"step": "C2H4* → 2 CH2*", "rev-vdW-DF2": [0.31, 1.12, 1.7, 3.7, 5.1], "r²SCAN+rVV10": [0.3, 1.17, 1.1, 3.2, 4.7], "optB88-vdW": [0.29, 1.12, 1.6, 3.6, 5.1], "RPBE": [0.28, 1.11, 1.8, 3.8, 5.2], "bonds_at_the_saddle": "C–C 1.97 Å", "log10_prefactor": 13.5}, {"step": "C2H4* → C2H4(g)", "values": "as above"}], "acac*": [{"step": "acac* → CH3C(O)CHC(CH2)O* + H*", "values": "as above"}, {"step": "acac* + NH3* → Hacac* + NH2*", "rev-vdW-DF2": [-0.1, 0.98, 2.5, 4.0, 5.1], "r²SCAN+rVV10": [-0.09, 0.99, 2.3, 3.8, 4.9], "optB88-vdW": [-0.04, 1.01, 2.1, 3.7, 4.8], "RPBE": [-0.02, 1.06, 1.5, 3.2, 4.4], "bonds_at_the_saddle": "N–H 1.46 Å, O–H 1.13 Å", "log10_prefactor": 12.6}]}, "the_precursor_alone": {"about": "One dose and purge of the precursor on the clean face at 400 °C, in rev-vdW-DF2's simulation.", "gases_given_off_less_taken_up_per_nm2": {"H2(g)": 12, "CO(g)": 4.5, "C2H4(g)": 2.4, "Rh(C2H4)2(acac)(g)": -2.2}, "left_on_each_nm2": {"C*": 3.6, "C2*": 3.6}, "one_of_its_routes": "Rh(C2H4)2(acac)(g) → Rh(s) + 2 C2H4(g) + 2 CO(g) + 7/2 H2(g) + 3 C*", "steps": [{"step": "Rh(C2H4)2(acac)(g) → Rh(C2H4)2(acac)*", "values": "as above"}, {"step": "Rh(C2H4)2(acac)* → Rh(C2H4)(acac)* + C2H4*", "values": "as above"}, {"step": "Rh(C2H4)(acac)* → Rh(C2H4)* + acac*", "values": "as above"}, {"step": "acac* → CH3C(O)CHC(CH2)O* + H*", "values": "as above"}, {"step": "CH3C(O)CHC(CH2)O* → CH2C(O)CHC(CH2)O* + H*", "values": "as above"}, {"step": "CH2C(O)CHC(CH2)O* → CH2C(O)CHC(CH)O* + H*", "values": "as above"}, {"step": "CH2C(O)CHC(CH)O* → CH2C(O)CHC(C)O* + H*", "values": "as above"}, {"step": "CH2C(O)CHC(C)O* → CHC(O)CHC(C)O* + H*", "values": "as above"}, {"step": "CHC(O)CHC(C)O* → CC(O)CHC(C)O* + H*", "values": "as above"}, {"step": "CC(O)CHC(C)O* → CHC(C)O* + CCO*", "values": "as above"}, {"step": "CHC(C)O* → CCO* + CH*", "values": "as above"}, {"step": "Rh(C2H4)* → Rh* + C2H4*", "values": "as above"}, {"step": "C2H4* → C2H4(g)", "times": "2", "values": "as above"}, {"step": "CCO* → CO* + C*", "times": "2", "values": "as above"}, {"step": "CO* → CO(g)", "times": "2", "values": "as above"}, {"step": "CH* → C* + H*", "values": "as above"}, {"step": "2 H* → H2*, with no saddle by assumption", "times": "7/2", "values": "as above"}, {"step": "H2* → H2(g)", "times": "7/2", "values": "as above"}, {"step": "Rh* → Rh(s)", "values": "as above"}]}, "by_thermodynamics": {"about": "Each reactant's most favourable overall reaction by itself or with the film, whatever its rate, among the calculated solids and this network's gases, by rev-vdW-DF2's free energy at 300 °C.", "Rh(C2H4)2(acac)": {"reaction": "Rh(C2H4)2(acac)(g) → Rh(s) + 17/4 C(s) + CO2(g) + 15/4 CH4(g)", "electronic energy, and free energy at 200, 300 and 400 °C with each gas at 1 bar, in eV": {"rev-vdW-DF2": [-3.92, -6.36, -6.82, -7.26], "r²SCAN+rVV10": [-3.89, -6.33, -6.79, -7.23], "optB88-vdW": [-3.87, -6.32, -6.78, -7.22], "RPBE": [-3.81, -6.25, -6.71, -7.15]}, "agreement": "The functionals agree on the sign at 300 °C, where they differ by up to 0.11 eV, or 2% of its mean size."}, "NH3": {"reaction": "NH3(g) → 3/2 H2(g) + 1/2 N2(g)", "electronic energy, and free energy at 200, 300 and 400 °C with each gas at 1 bar, in eV": {"rev-vdW-DF2": [0.84, -0.01, -0.12, -0.24], "r²SCAN+rVV10": [0.99, 0.14, 0.03, -0.09], "optB88-vdW": [0.77, -0.08, -0.19, -0.31], "RPBE": [0.8, -0.05, -0.16, -0.28]}, "agreement": "The functionals disagree on the sign at 300 °C, where they differ by up to 0.22 eV, or 176% of its mean size."}}, "decomposition_in_the_gas": {"method": "Single points in Gaussian bases in our DFT code, on PBE0-D3(BJ) structures, for the single steps that a search with the learned potential OrbMol-v2 found likeliest. Saddles have transition-state theory's rates, and bonds that break without one a ceiling, from rejoining at every collision. The rates are for 10 Pa of the vapour in 100 Pa of N2, and are forward ones alone, so less is lost where the products rejoin. Surfaces, chains and routes of several steps aren't counted, and can be far faster. Against 5 measured rates of silanes' and aluminium alkyls' eliminations at high pressure, the rates were off by a mean factor of 18.1 in ωB97M-V, 19.8 in PBE0-D3(BJ) and 86.0 in r²SCAN-D4. As free-energy barriers, in ωB97M-V, 8 differences between them of over 0.2 eV (0.68 on average) were 29% off, and 100% had the right sign. So ωB97M-V missed our pass mark (tenfold, with differences under 50% off and 85% right in sign). No transition metal's rate was checked, nor the slowing at low pressure. These rates aren't in the simulation.", "Rh(C2H4)2(acac)": {"fastest_at_400_°C": "Rh(C2H4)2(acac) → Rh(C2H4)(acac) + C2H4", "log10 of a ceiling on the calculated channels' forward rate per second at 200, 300 and 400 °C": {"ωB97M-V": [1.4, 4.4, 6.1], "PBE0-D3(BJ)": [0.0, 3.3, 5.5], "r²SCAN-D4": [-1.6, 2.0, 4.5], "ωB97M(2)": [-1.4, 2.2, 4.6], "CCSD(T)": [-1.0, 2.5, 4.9]}}, "NH3": {"fastest_at_400_°C": "NH3 → NH2 + H", "log10 of a ceiling on the calculated channels' forward rate per second at 200, 300 and 400 °C": {"ωB97M-V": [-38.2, -29.6, -23.6], "PBE0-D3(BJ)": [-36.8, -28.6, -22.7], "r²SCAN-D4": [-36.3, -28.1, -22.3], "ωB97M(2)": [-38.4, -29.8, -23.8], "CCSD(T)": [-37.9, -29.4, -23.5]}}}}, "simulated_growth": {"about": "Simulated every 25 °C. Growth is the metal's atoms a nm² in the last cycle, and counts from 0.15. It's unlimited, as in chemical vapour deposition, if it's over 30 or if a dose of the precursor by itself still deposits over a quarter as much after 200 to 1,900 s of it, on the shared steps, which lack any traps or routes that this cycle's add. That deposit may then still be changing, by tenfold or more. What one reactant deposits otherwise is named at about that share, and etching is a net loss of the metal. Such rates assume an endless supply of gas. Self-limited growth needn't be saturated, since the cycle may clear the residues that stop a reactant by itself. A window is where growth is self-limited, the metal's share of the deposit is within 9 at.% of the film's, the precursor doesn't go on depositing with its residues, and no foreign solid is named. One is named only if it's favoured at the end of every dose (in unlimited growth, of the precursor's), among the elements and the incomplete set of compounds, nearly all binary, that were calculated. The face also has to hold over one atom a nm² of each of its foreign elements, even if only in whole ligands, so a solid may be favoured within a window too. Of several, the one that gains most for each of its atoms is named, though another may be more stable. All four functionals put every checked deposition from a halide, a carbonyl or RuO4 too far uphill, by about half of its enthalpy's mean size, so a lack of growth, or etching, may be false even where they agree.", "doubt": "In the model all sites are alike, and each fragment and top has the best place that was found, so on this face every site can act as the step's edge, and the terraces have no paths of their own. The precursor's carbon has no sink in the model's main runs, so any that stays shuts the face, and limits the growth by assumption. A lack of deposition by the precursor alone, or a window's upper end, is therefore no sign that it's stable. In the other limit, if its carbon can also become graphite with no barrier, which may be too easy, the precursor alone first goes on depositing at 150 °C in rev-vdW-DF2. Only bare C atoms and chains become graphite, so any other fragments can jam the face, and delay that by over 100 K. Near or below the simulated amounts of C*, DFT's layers rebuild the face or react, so their saturation is unsure, and a real face may go on reacting. Whether rev-vdW-DF2 has a window rests on which adsorbates are assumed to crowd each other.", "rev-vdW-DF2": {"outcomes": {"50 to 275 °C": "no growth of Rh, with solid C favoured", "300 to 325 °C": "self-limited growth, with solid C favoured", "350 to 650 °C": "self-limited growth"}, "°C": [100, 150, 200, 250, 300, 350, 400], "Rh in a cycle": [0, 0, 0, 0.025, 0.5, 2.2, 1.8], "Rh from the precursor alone, with no sink for its carbon": [0, 0, 0, 0, 0, 0, 0], "Rh from the precursor alone, if its residues can form solids, and its carbon graphite, with no barrier": [0.02, 0.49, 5.5, 60, 500, 3200, 15000], "C left in broken ligands by its first dose": [13, 12, 10, 10, 10, 11, 11], "at_275_°C_where_the_cycles_give_no_growth": {"left_on_each_nm2": {"C2*": 4.4, "C*": 1.6, "N*": 1.4, "CHC*": 0.1}, "most_limiting_step": "C* + N* → CN*, in the dose and purge of NH3. Its barrier on the bare face is 1.67 eV. Made ten times faster both ways, it raises the growth a few cycles later from 0.11 to 1, the most of 42 tried that pile up no residue. Over the last 20 of 200 more cycles the mean growth is 1 with that haste, and 0.11 without."}}, "r²SCAN+rVV10": {"outcomes": {"50 to 275 °C": "no growth of Rh, with solid C favoured", "300 to 350 °C": "self-limited growth, with solid C favoured", "375 to 650 °C": "self-limited growth"}, "°C": [100, 150, 200, 250, 300, 350, 400], "Rh in a cycle": [0, 0, 0, 0.046, 0.23, 1.7, 1.7], "Rh from the precursor alone, with no sink for its carbon": [0, 0, 0, 0, 0, 0, 0], "Rh from the precursor alone, if its residues can form solids, and its carbon graphite, with no barrier": [0.0057, 0.1, 1.7, 19, 160, 1000, 5000], "C left in broken ligands by its first dose": [14, 14, 11, 10, 11, 11, 11], "at_275_°C_where_the_cycles_give_no_growth": {"left_on_each_nm2": {"C2*": 3.9, "C*": 2.0, "N*": 2.0, "CHC*": 0.45}, "most_limiting_step": "CH3* + H* → CH4*, in the dose and purge of NH3. Its barrier on the bare face is 0.85 eV. Made ten times faster both ways, it raises the growth a few cycles later from 0.11 to 0.23, the most of 40 tried that pile up no residue. Over the last 20 of 200 more cycles the mean growth is 0.23 with that haste, and 0.11 without."}}, "optB88-vdW": {"outcomes": {"50 to 250 °C": "no growth of Rh, with solid C favoured", "275 to 325 °C": "self-limited growth, with solid C favoured", "350 to 650 °C": "self-limited growth"}, "°C": [100, 150, 200, 250, 300, 350, 400], "Rh in a cycle": [0, 0, 0.0063, 0.088, 1.4, 2.8, 2.2], "Rh from the precursor alone, with no sink for its carbon": [0, 0, 0, 0, 0, 0, 0], "Rh from the precursor alone, if its residues can form solids, and its carbon graphite, with no barrier": [0.019, 1.2, 11, 140, 1200, 7000, 31000], "C left in broken ligands by its first dose": [13, 13, 11, 11, 11, 11, 11], "at_250_°C_where_the_cycles_give_no_growth": {"left_on_each_nm2": {"C2*": 4.3, "N*": 1.7, "C*": 1.1, "CHC*": 0.6}, "most_limiting_step": "C* + N* → CN*, in the dose and purge of NH3. Its barrier on the bare face is 1.57 eV. Made ten times faster both ways, it raises the growth a few cycles later from 0.088 to 0.53, the most of 40 tried that pile up no residue. Over the last 20 of 200 more cycles the mean growth is 0.53 with that haste, and 0.088 without."}}, "RPBE": {"outcomes": {"50 to 200 °C": "no growth of Rh, with solid C favoured", "225 to 650 °C": "no growth of Rh"}, "°C": [100, 150, 200, 250, 300, 350, 400], "Rh in a cycle": [0.0068, 0.0099, 0.013, 0.018, 0.021, 0.033, 0.056], "Rh from the precursor alone, with no sink for its carbon": [0.0068, 0.0099, 0.013, 0.018, 0, 0, 0], "Rh from the precursor alone, if its residues can form solids, and its carbon graphite, with no barrier": [0.0068, 0.0099, 0.013, 0.018, 0.021, 0.025, 0.028], "C left in broken ligands by its first dose": [0.27, 0.32, 0.37, 0.35, 0.36, 0.35], "at_400_°C_where_the_cycles_give_no_growth": {"left_on_each_nm2": {"N*": 0.23, "C*": 0.1, "Rh*": 0.079}, "most_limiting_step": "Rh(C2H4)2(acac)* → Rh(C2H4)2* + acac*, in the dose and purge of Rh(C2H4)2(acac). Its barrier on the bare face is 0.17 eV. Made ten times faster both ways, it raises the growth a few cycles later from 0.056 to 0.093, the most of 34 tried that pile up no residue. Over the last 20 of 200 more cycles the mean growth is 0.092 with that haste, and 0.056 without."}}, "rev-vdW-DF2, if every adsorbate crowds every other": {"50 to 400 °C": "no growth of Rh, with solid C favoured", "425 °C": "self-limited growth, with solid C favoured", "450 to 650 °C": "self-limited growth"}}, "one_simulated_cycle": {"about": "Cycle 3 of rev-vdW-DF2's simulation at 375 °C, on each nm². Only the largest amounts are given.", "doses": [{"dose": "Rh(C2H4)2(acac)", "gases_given_off_less_taken_up": {"H2(g)": 9.0, "CO(g)": 3.7, "C2H4(g)": 2.4, "Rh(C2H4)2(acac)(g)": -1.9, "HCN(g)": 0.31, "N2(g)": 0.2}, "left_after_its_purge": {"C*": 3.7, "C2*": 3.5, "N*": 0.18}}, {"dose": "NH3", "gases_given_off_less_taken_up": {"H2(g)": 250000, "NH3(g)": -160000, "N2(g)": 82000, "HCN(g)": 7.9}, "left_after_its_purge": {"C*": 2.4, "N*": 0.56, "CN*": 0.33, "C2*": 0.052}}]}, "simulated_window_up_to_400_°C": {"rev-vdW-DF2": "350 to 400 °C", "r²SCAN+rVV10": "375 to 400 °C", "optB88-vdW": "350 to 400 °C", "RPBE": "none", "agreement": "The functionals disagree on whether there is one.", "rev-vdW-DF2, if every adsorbate crowds every other": "none", "what the precursor's own deposition leaves of each window if its carbon can also become graphite with no barrier": {"rev-vdW-DF2": "none", "r²SCAN+rVV10": "none", "optB88-vdW": "none"}, "caveat": "Within rev-vdW-DF2's window, a long dose of the precursor by itself favours solid C. It might go on decomposing on that solid, which the model can't show, so a real window may end far lower.", "solids_within_a_cycle": "At 375 °C rev-vdW-DF2 favours solid C after Rh(C2H4)2(acac), by 0.83 eV an atom. The model keeps such atoms on top, for another dose to remove, so a real film may be less pure, or that solid.", "self-limited growth, without the window's other conditions": {"rev-vdW-DF2": "300 to 400 °C", "r²SCAN+rVV10": "300 to 400 °C", "optB88-vdW": "275 to 400 °C", "RPBE": "none"}}}